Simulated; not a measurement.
{"series": "Adatoms on two layers of pseudomorphic Cu on Ir(111)", "what_changes": "the adatom", "about": "These values are gathered from the members' own records, and the series may have further members that aren't given here. A pair of members is compared in the methods that have both. The methods disagree on it if two put it in opposite orders, each by more than any stated margin, and it's otherwise too close to tell if one is within that margin. Signs are counted likewise. A percentage is null where the mean size is within the margin. Agreement between methods doesn't show that they're right.", "quantities": [{"quantity": "barrier for hopping, in the easiest direction, in eV", "methods_and_checks": ["Plane-wave PAW in the DFT code. Sites and paths were searched on a learned potential that was corrected to each member's first method, and were converged in every semilocal one, while any hybrid's values are single points. A barrier for hopping is the highest saddle on the lowest route that was found from the adatom's lowest site to a copy of it, less that site's energy. On flat faces, mostly of metals, r²SCAN+rVV10's barriers have a median error of 26% against 87 measurements, which misses our mark of 20%. No strained, capped, alloyed or partly covered metal was among them."], "members": [{"member": "Co", "r²SCAN+rVV10": 0.058, "PBEsol": 0.148, "RPBE": 0.037}, {"member": "Cu", "note": "Its own record lists a doubt.", "r²SCAN+rVV10": 0.044, "PBEsol": 0.046, "RPBE": 0.058}, {"member": "Mo", "note": "Its own record lists a doubt, and the adatom is only metastable on the surface. A rearranged structure has an adsorption energy of -3.46 eV in r²SCAN+rVV10.", "r²SCAN+rVV10": 0.043, "PBEsol": 0.366, "RPBE": 0.005}, {"member": "Ru", "note": "Its own record lists a doubt, and the adatom is only metastable on the surface. A rearranged structure has an adsorption energy of -4.61 eV in r²SCAN+rVV10.", "r²SCAN+rVV10": 0.26, "PBEsol": 0.426, "RPBE": 0.084}, {"member": "Ir", "note": "Its own record lists a doubt, and the adatom is only metastable on the surface. A rearranged structure has an adsorption energy of -6.28 eV in r²SCAN+rVV10.", "r²SCAN+rVV10": 0.477, "PBEsol": 0.503, "RPBE": 0.141}], "agreement": {"margin": 0.02, "all methods": {"on_each_member's_sign": {"agree": 4, "disagree": 0, "too_close_to_tell": 1}, "on_each_pair's_order": {"agree": 7, "disagree": 3}}, "PBEsol against r²SCAN+rVV10": {"on_each_member's_sign": {"agree": 5, "disagree": 0}, "on_each_pair's_order": {"agree": 7, "disagree": 0, "too_close_to_tell": 3}, "mean_difference": 0.121, "mean_absolute_difference_as_percent_of_the_mean_size": 68.8, "mean_absolute_difference_in_changes_between_members_as_percent_of_their_mean_size": 72.1}, "RPBE against r²SCAN+rVV10": {"on_each_member's_sign": {"agree": 4, "disagree": 0, "too_close_to_tell": 1}, "on_each_pair's_order": {"agree": 7, "disagree": 0, "too_close_to_tell": 3}, "mean_difference": -0.111, "mean_absolute_difference_as_percent_of_the_mean_size": 66.3, "mean_absolute_difference_in_changes_between_members_as_percent_of_their_mean_size": 78.9}}}, {"quantity": "barrier for exchange with a surface atom, in eV", "methods_and_checks": ["Plane-wave PAW in the DFT code. Sites and paths were searched on a learned potential that was corrected to each member's first method, and were converged in every semilocal one, while any hybrid's values are single points. In an exchange the adatom takes a surface atom's place, and that atom becomes the adatom. On flat faces, mostly of metals, r²SCAN+rVV10's barriers have a median error of 26% against 87 measurements, which misses our mark of 20%. No strained, capped, alloyed or partly covered metal was among them."], "members": [{"member": "Co", "r²SCAN+rVV10": 0.319, "PBEsol": 0.119, "RPBE": 0.499}, {"member": "Cu", "note": "Its own record lists a doubt.", "r²SCAN+rVV10": 0.409, "PBEsol": 0.426, "RPBE": 0.786}, {"member": "Mo", "note": "Its own record lists a doubt, and the adatom is only metastable on the surface. A rearranged structure has an adsorption energy of -3.46 eV in r²SCAN+rVV10.", "RPBE": 0.393}, {"member": "Ru", "note": "Its own record lists a doubt, and the adatom is only metastable on the surface. A rearranged structure has an adsorption energy of -4.61 eV in r²SCAN+rVV10.", "r²SCAN+rVV10": 0.21, "PBEsol": 0.102, "RPBE": 0.252}, {"member": "Ir", "note": "Its own record lists a doubt, and the adatom is only metastable on the surface. A rearranged structure has an adsorption energy of -6.28 eV in r²SCAN+rVV10.", "r²SCAN+rVV10": 0.032, "PBEsol": 0.035, "RPBE": 0.107}], "agreement": {"margin": 0.02, "all methods": {"on_each_member's_sign": {"agree": 4, "disagree": 0}, "on_each_pair's_order": {"agree": 5, "disagree": 0, "too_close_to_tell": 1}}, "r²SCAN+rVV10 against RPBE": {"on_each_member's_sign": {"agree": 4, "disagree": 0}, "on_each_pair's_order": {"agree": 6, "disagree": 0}, "mean_difference": -0.169, "mean_absolute_difference_as_percent_of_the_mean_size": 41.0, "mean_absolute_difference_in_changes_between_members_as_percent_of_their_mean_size": 48.6}, "PBEsol against RPBE": {"on_each_member's_sign": {"agree": 4, "disagree": 0}, "on_each_pair's_order": {"agree": 5, "disagree": 0, "too_close_to_tell": 1}, "mean_difference": -0.241, "mean_absolute_difference_as_percent_of_the_mean_size": 58.5, "mean_absolute_difference_in_changes_between_members_as_percent_of_their_mean_size": 49.6}}}, {"quantity": "adsorption energy, in eV", "methods_and_checks": ["Plane-wave PAW in the DFT code. Sites and paths were searched on a learned potential that was corrected to each member's first method, and were converged in every semilocal one, while any hybrid's values are single points. An adsorption energy is from the clean slab and the free atom, and is negative where the atom binds. Against 26 measured adsorption energies of metal atoms, nearly all on metals, r²SCAN+rVV10's median error is 26% (0.53 eV; always guessing the measured median gives 15%), and it binds too strongly in 21. That misses our mark of 10%."], "members": [{"member": "Co", "r²SCAN+rVV10": -3.186, "PBEsol": -3.508, "RPBE": -2.398}, {"member": "Cu", "note": "Its own record lists a doubt.", "r²SCAN+rVV10": -3.176, "PBEsol": -3.126, "RPBE": -2.326}, {"member": "Mo", "note": "Its own record lists a doubt, and the adatom is only metastable on the surface. A rearranged structure has an adsorption energy of -3.46 eV in r²SCAN+rVV10.", "r²SCAN+rVV10": -2.52, "PBEsol": -3.258, "RPBE": -1.98}, {"member": "Ru", "note": "Its own record lists a doubt, and the adatom is only metastable on the surface. A rearranged structure has an adsorption energy of -4.61 eV in r²SCAN+rVV10.", "r²SCAN+rVV10": -3.833, "PBEsol": -4.54, "RPBE": -2.91}, {"member": "W", "note": "Its own record lists a doubt, and the adatom is only metastable on the surface. A rearranged structure has an adsorption energy of -5.23 eV in r²SCAN+rVV10.", "r²SCAN+rVV10": -3.708, "PBEsol": -4.546, "RPBE": -2.916}, {"member": "Ir", "note": "Its own record lists a doubt, and the adatom is only metastable on the surface. A rearranged structure has an adsorption energy of -6.28 eV in r²SCAN+rVV10.", "r²SCAN+rVV10": -5.034, "PBEsol": -5.749, "RPBE": -3.948}], "agreement": {"margin": 0.02, "all methods": {"on_each_member's_sign": {"agree": 6, "disagree": 0}, "on_each_pair's_order": {"agree": 12, "disagree": 1, "too_close_to_tell": 2}}, "PBEsol against r²SCAN+rVV10": {"on_each_member's_sign": {"agree": 6, "disagree": 0}, "on_each_pair's_order": {"agree": 12, "disagree": 1, "too_close_to_tell": 2}, "mean_difference": -0.545, "mean_absolute_difference_as_percent_of_the_mean_size": 15.7, "mean_absolute_difference_in_changes_between_members_as_percent_of_their_mean_size": 37.8}, "RPBE against r²SCAN+rVV10": {"on_each_member's_sign": {"agree": 6, "disagree": 0}, "on_each_pair's_order": {"agree": 13, "disagree": 0, "too_close_to_tell": 2}, "mean_difference": 0.83, "mean_absolute_difference_as_percent_of_the_mean_size": 23.2, "mean_absolute_difference_in_changes_between_members_as_percent_of_their_mean_size": 21.2}}}]}